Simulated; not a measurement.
{"formula": "SrAg8Te6", "space_group": "R-3", "property": "relaxed structure and formation energy", "method": {"name": "r²SCAN+rVV10", "program": "dft"}, "notes": ["A learned potential took the relaxation's first steps, and DFT finished it. No distortion of lower symmetry was looked for, except any that an order of spins or orbitals brings, so the crystal may be unstable against one.", "The values with spin–orbit coupling rest on a further run, with no atom moved. All the others leave it out.", "The hull is built from a list of measured and predicted phases of these elements, in the same method. Most of those were relaxed by a learned potential and then loosely by DFT, which in a few left the potential's cell as it was.", "In our tests the cohesive energies of 22 transition metals missed by 0.4 eV per atom on average, and a compound carries its elements' errors in proportion.", "The states at the Fermi level are averaged over about 0.1 eV.", "A label such as Ag1 counts that element's sites, in the structure's order.", "The formation energy is relative to fcc Ag, fcc Sr (ferromagnetic in r²SCAN+rVV10, unlike the real metal; the moments lower that metal by about 8 meV per Sr atom) and trigonal Te.", "Our list of phases has no other structure of this formula, so none was compared."], "structure": {"cell": {"a": 7.669, "c": 23.465}, "sites": [["Ag", "6c", 0, 0, 0.4357], ["Ag", "18f", 0.0287, 0.2589, 0.1385], ["Sr", "3a", 0, 0, 0], ["Te", "18f", 0.005, 0.297, 0.2578]], "relaxed_in": "r²SCAN+rVV10", "before_relaxation": {"source": "a calculated one from the Alexandria database", "space_group": "R-3", "cell": {"a": 7.795, "c": 23.949}, "sites": [["Ag", "6c", 0, 0, 0.4341], ["Ag", "18f", 0.0275, 0.2608, 0.138], ["Sr", "3a", 0, 0, 0], ["Te", "18f", 0.0036, 0.2988, 0.2564]]}}, "values": {"formation_energy_eV_per_atom": -0.267, "energy_above_hull_meV_per_atom": 70, "cohesive_energy_eV_per_atom": 3.09, "band_gap_eV": 0.0, "states_at_fermi_level_per_eV_per_atom": 0.59, "unenhanced_sommerfeld_coefficient_mJ_per_K2_per_mol_of_atoms": 1.39, "density_g_per_cm3": 7.15, "volume_Å3_per_atom": 26.56, "magnetic_order": "none", "formation_energy_with_spin_orbit_eV_per_atom": -0.268, "band_gap_with_spin_orbit_eV": 0.0, "states_at_fermi_level_with_spin_orbit_per_eV_per_atom": 0.49, "dimensions_of_bonding": 3, "is_polar": false, "nearest_neighbours_Å": {"Ag–Te": 2.76, "Sr–Te": 3.27}, "neighbours": {"Ag1": "3 Te at 2.76 Å and 4 Ag (3 at 2.94 and 1 at 3.02 Å)", "Ag2": "4 Te (3 at 2.82 to 2.87 and 1 at 3.42 Å) and 6 Ag at 2.91 to 3.26 Å", "Sr": "6 Te at 3.27 Å [SrTe₆ octahedron, angles 87 to 93°]", "Te": "5 Ag (4 at 2.76 to 2.87 and 1 at 3.42 Å) and 1 Sr at 3.27 Å"}, "shortest_distances_of_other_pairs_Å": {"Ag–Sr": 3.76}, "lowest_mixture_of_other_formulas": [{"formula": "Ag2Te", "space_group": "P2_1/c", "share_of_atoms": 0.8, "formation_energy_eV_per_atom": -0.081, "structure_is_from": "the Materials Project"}, {"formula": "SrTe", "space_group": "Fm-3m", "share_of_atoms": 0.133, "formation_energy_eV_per_atom": -2.04, "structure_is_from": "the Materials Project"}, {"formula": "Te", "share_of_atoms": 0.067}], "energy_above_that_mixture_meV_per_atom": 70}, "notes_on_the_results": {"notes": ["Through its 3 Te, Ag1 shares edges with 3 Ag, and corners with 6 Ag (Ag–Te–Ag 79 to 128°) and 3 Sr. Through its 4 Te, Ag2 shares edges with 4 Ag and 1 Sr, and corners with 8 Ag (Ag–Te–Ag 70 to 128°) and 2 Sr. Through its 6 Te, Sr shares edges with 6 Ag, and corners with 18 Ag.", "No lower state came from starting with parallel or opposed spins.", "Its Fermi level lies about 0.6 eV below a gap of about 1.0 eV, with 2 holes between them for every 15 atoms."], "on_the_method": {"known_error": "On compounds with a large volume per atom in our tests, it missed measured formation enthalpies by 0.06 eV per atom and volumes by 1.7% on average. Its competing phases and elements may have used any of our builds. Put on one zero, their energies agreed within 0.13 meV per atom in nine of ten, but about one magnetic run in fifty ended in another state."}}, "run_times": {"relaxation_and_ground_state": ["The learned potential PET-MAD, first guess at the structure, which DFT may not use (15 atoms): 12 s on 4 vCPUs (AMD EPYC).", "r²SCAN+rVV10 single point (15 atoms, 25 k-points, spin-polarised): 46 s on 4 vCPUs (Intel Xeon).", "r²SCAN+rVV10 single point, 10 runs: from 6 s to 46 s (both of those: 15 atoms, 98 k-points, spin-polarised, light settings) on 16 vCPUs, summing to 3.5 min.", "r²SCAN+rVV10 relaxation (15 atoms, 100 k-points, 6 steps): 21 s on 16 vCPUs (Intel Xeon).", "r²SCAN+rVV10 single point with band energies (15 atoms, 100 k-points, bands at 112 k-points): 33 s on 16 vCPUs (Intel Xeon).", "r²SCAN+rVV10 single point with density of states (15 atoms, 4×4×4 k-mesh, 8×8×8 k-mesh for the density of states): 10 s on 16 vCPUs (AMD EPYC).", "r²SCAN+rVV10+SOC single point with density of states (15 atoms, 4×4×4 k-mesh, 8×8×8 k-mesh for the density of states): 63 s on 16 vCPUs (Intel Xeon).", "Together these used 93 vCPU-minutes."]}}